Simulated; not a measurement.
{"formula": "CrB4", "space_group": "Immm", "property": "vacancy", "of": {"defect": "B vacancy", "charge": 0}, "method": {"name": "r²SCAN supercell, relaxed in a fixed cell", "program": "dft", "known_error": "In 25 pure metals the vacancy's energy was 0.3 eV from the measured one on average and up to 1.1 eV off; no alloy or metallic compound was checked, and of magnetic compounds only two oxides, whose O vacancies were 0.3 and 0.9 eV too high."}, "notes": ["It is in a supercell of 90 atoms that repeats every 9.5 Å.", "In the compound the chemical potential of B is at most its element's, and wherever it is lower, the vacancy costs less by as much.", "The remaining notes are on the crystal's structure and ground state.", "A real form can lie above another if it is made at high pressure or temperature. DFT can also misrank two forms, as r²SCAN puts rutile above anatase, and hcp Co above bcc.", "r²SCAN puts the magnetic metals Cr, Fe and Co too low in energy beside many of their compounds, so one that has been made can seem unstable, most of all where that element is among its competing phases."], "caution": "The crystal's structure or ground state is in some doubt; see the notes after the results.", "structure": {"cell": {"a": 2.85, "b": 4.731, "c": 5.46}, "sites": [["Cr", "2a", 0, 0, 0], ["B", "8l", 0, 0.1961, 0.3422]], "relaxed_in": "r²SCAN", "starting_structure": "a calculated one from the Materials Project"}, "values": {"formation_energy_with_its_atom_put_in_its_element_eV": 2.77, "the_same_with_no_atom_moved_eV": 3.18, "element_as": "α-rhombohedral B (space group R-3m)", "change_of_net_moment_muB": 0.0}, "ground_state": {"method": "r²SCAN", "program": "dft", "energy_above_hull_meV_per_atom": 9, "magnetic_order": "none"}, "notes_on_the_results": {"notes": ["Relaxing moves the nearest atoms: 4 B by up to 0.11 Å inwards.", "A learned potential (PET-OMat) gave DFT its first guess, and found no other low minimum by pushing the atoms around this vacancy.", "The remaining notes are on the crystal's structure and ground state.", "The crystal lies 9 meV per atom above another structure of this formula, one from the Materials Project in space group Pnnm."]}, "run_times": {"this_property": ["The learned potential PET-OMat, relaxations of a supercell with a vacancy (89 atoms, 1 defect position): 48 s on 16 vCPUs (AMD EPYC).", "r²SCAN relaxation in a fixed cell, 2 runs (3×3×3 k-mesh, 5 steps): 61 s (89 atoms) and 64 s (90 atoms) on 16 vCPUs (AMD EPYC).", "r²SCAN single point, 4 runs (89 atoms): from 43 s (3×3×3 k-mesh) to 5.0 min (6×6×6 k-mesh) on 16 vCPUs (AMD EPYC), summing to 8.9 min.", "r²SCAN single point, 2 runs (5 atoms): 6 s (486 k-points) and 20 s (3,888 k-points) on 4 vCPUs (AMD EPYC).", "Together these used 3.2 vCPU-hours.", "Its runs, timed or not, include those on the perfect crystal, but not any shared ones behind its element's energy."]}}